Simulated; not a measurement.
{"material": "amorphous Hf₀.₈Al₀.₂O₁.₉ on monolayer MoTe₂", "family": "amorphous insulators on monolayer channels", "design": {"channel": "MoTe2", "host": "Hf", "guest": "Al", "share": 0.2, "nitrogen": 0}, "what": "one cell of amorphous Hf₀.₈Al₀.₂O₁.₉", "formula": "Al8Hf32O76", "method": "Quenched from the melt with the learned potential PET-MAD, which also gave the vibrations, and relaxed with its cell in r²SCAN (our DFT code). The gap with vibrations is from one snapshot, so its difference from the gap at rest is noisy. A gap is at Γ. It passes over one filled level for every 20 anions, and up to as many empty ones that are spread over fewer than ten atoms. The optical permittivity is from r²SCAN in VASP.", "check_against_measurements": {"summary": "This method failed its check, against 20 barriers for holes by photoemission on MoS₂ and WS₂ of one or more layers. A change of insulator was 1.31 eV off (root mean square), where 0.5 was allowed and predicting no change gives 1.28. The values were 1.0 eV off, and the worst, one each of TiO₂ and ZnO, 2.5 eV. Three changes of channel on silica were 0.95 eV off, against 0.57. Six conduction edges by internal photoemission were from 0.4 eV too low to 1.4 eV too high. These figures are from before hydrogen was tethered to the anions in the melt. The channel's gap, which the barrier for electrons subtracts, is unchecked, as are the density, the permittivity and the bonds.", "properties": {}}, "caveats": ["By our own rule, a cell is partly crystallised if its cations' strongest Bragg peak is over half a perfect crystal's. Glassy ones have 0.15 to 0.4 of it, and some lie between.", "The hybrid's gaps of these glasses can miss those of real films by about 2 eV either way. Silica's is 9.9 eV against a measured 8.9 (Afanas'ev and Stesmans, 2000)."], "quench_ps": 13.8, "partly_crystallised": false, "density_g_cm3": 7.54, "optical_permittivity_zz": 3.611, "gap_ev": {"r2scan": 4.826, "hse06": 5.817, "dielectric_dependent_pbe0": 6.848, "dielectric_dependent_pbe0_with_vibrations": 6.465}, "cations": {"Al": {"anions_around": 4.625, "median_bond_angstrom": 1.8}, "Hf": {"anions_around": 6.469, "median_bond_angstrom": 2.113}}, "largest_force_left_ev_angstrom": 0.035, "structure_from_learned_potential": {"lattice_angstrom": [[11.66, 0.0, 0.0], [0.0, 11.66, 0.0], [0.0, 0.0, 11.66]], "sites_fractional": [["Al", 0.4413, 0.9368, 0.2351], ["O", 0.5618, 0.1769, 0.6563], ["O", 0.7979, 0.3298, 0.3115], ["O", 0.8652, 0.4369, 0.0209], ["O", 0.0263, 0.8286, 0.8804], ["O", 0.3612, 0.2052, 0.3832], ["Hf", 0.5307, 0.521, 0.4621], ["Al", 0.6548, 0.3755, 0.2734], ["O", 0.9862, 0.5608, 0.2591], ["Hf", 0.2617, 0.8172, 0.3668], ["O", 0.2776, 0.7164, 0.0012], ["O", 0.7909, 0.087, 0.3184], ["Hf", 0.2187, 0.8764, 0.6409], ["Hf", 0.7134, 0.1234, 0.1739], ["O", 0.249, 0.4913, 0.1857], ["O", 0.2927, 0.385, 0.9592], ["O", 0.7516, 0.2988, 0.5947], ["Hf", 0.5254, 0.1819, 0.826], ["O", 0.6779, 0.0451, 0.785], ["O", 0.1457, 0.1448, 0.793], ["Hf", 0.5796, 0.5244, 0.7814], ["Al", 0.9329, 0.2999, 0.0325], ["O", 0.5514, 0.0368, 0.2401], ["O", 0.5539, 0.3516, 0.8523], ["Al", 0.2519, 0.1779, 0.6895], ["Hf", 0.6329, 0.8459, 0.7978], ["O", 0.177, 0.1666, 0.5371], ["O", 0.6672, 0.4064, 0.1194], ["O", 0.1268, 0.3828, 0.3655], ["O", 0.0257, 0.3368, 0.1541], ["O", 0.3037, 0.9744, 0.2994], ["O", 0.9468, 0.0752, 0.8667], ["O", 0.8056, 0.855, 0.2597], ["O", 0.9902, 0.4059, 0.6988], ["Hf", 0.0944, 0.9891, 0.857], ["Hf", 0.5119, 0.8472, 0.4866], ["O", 0.4721, 0.0224, 0.4649], ["O", 0.6857, 0.8991, 0.4715], ["O", 0.5977, 0.5182, 0.297], ["Hf", 0.9297, 0.5931, 0.0715], ["Hf", 0.5213, 0.1654, 0.3607], ["O", 0.0696, 0.9612, 0.6729], ["Hf", 0.7055, 0.3692, 0.9489], ["O", 0.535, 0.4301, 0.6206], ["O", 0.9614, 0.7592, 0.1387], ["O", 0.4159, 0.8811, 0.0991], ["Hf", 0.8261, 0.4488, 0.6362], ["Al", 0.3037, 0.6257, 0.1245], ["O", 0.1159, 0.7159, 0.3925], ["O", 0.143, 0.7254, 0.6866], ["Al", 0.8051, 0.9472, 0.3812], ["Hf", 0.9548, 0.7514, 0.3172], ["Hf", 0.0678, 0.5687, 0.6765], ["Hf", 0.6685, 0.0374, 0.6035], ["O", 0.4513, 0.8183, 0.3288], ["Hf", 0.8305, 0.2192, 0.4547], ["O", 0.1969, 0.0013, 0.9902], ["O", 0.7397, 0.9887, 0.0723], ["Hf", 0.8869, 0.7494, 0.813], ["Hf", 0.749, 0.7059, 0.5618], ["Hf", 0.783, 0.078, 0.9237], ["O", 0.6268, 0.5374, 0.9523], ["Hf", 0.998, 0.2438, 0.7923], ["O", 0.9792, 0.1987, 0.6251], ["O", 0.9933, 0.183, 0.4099], ["O", 0.3068, 0.0353, 0.6401], ["O", 0.5572, 0.9061, 0.6539], ["O", 0.9251, 0.3859, 0.4817], ["O", 0.5698, 0.344, 0.4222], ["O", 0.2697, 0.6914, 0.2537], ["O", 0.4385, 0.0578, 0.9009], ["O", 0.833, 0.6867, 0.9629], ["O", 0.7762, 0.8785, 0.9014], ["O", 0.4914, 0.8165, 0.8967], ["O", 0.0011, 0.6211, 0.839], ["O", 0.2032, 0.3314, 0.6725], ["Hf", 0.3154, 0.4104, 0.7957], ["O", 0.4154, 0.5444, 0.789], ["O", 0.1334, 0.512, 0.5296], ["Hf", 0.9657, 0.4, 0.3032], ["Hf", 0.7884, 0.8138, 0.0909], ["O", 0.1918, 0.538, 0.796], ["O", 0.8899, 0.6262, 0.6556], ["O", 0.845, 0.1871, 0.0837], ["O", 0.7833, 0.6284, 0.165], ["O", 0.5974, 0.2421, 0.2273], ["O", 0.6269, 0.7579, 0.0851], ["O", 0.7892, 0.8326, 0.6833], ["O", 0.058, 0.3118, 0.9434], ["O", 0.9525, 0.9137, 0.413], ["O", 0.4539, 0.6269, 0.1033], ["O", 0.8448, 0.6974, 0.4282], ["O", 0.1029, 0.5679, 0.0238], ["O", 0.5723, 0.6884, 0.508], ["Hf", 0.3444, 0.933, 0.9472], ["Hf", 0.0189, 0.0437, 0.5221], ["O", 0.3386, 0.8099, 0.5244], ["O", 0.3631, 0.538, 0.4266], ["O", 0.835, 0.055, 0.5418], ["O", 0.7457, 0.4489, 0.7844], ["Hf", 0.0879, 0.3251, 0.5353], ["O", 0.7139, 0.5341, 0.5405], ["Hf", 0.6259, 0.5755, 0.1253], ["Hf", 0.2068, 0.546, 0.3632], ["Hf", 0.1608, 0.4125, 0.0556], ["Al", 0.4856, 0.7598, 0.0371], ["O", 0.654, 0.1574, 0.4728], ["O", 0.6489, 0.1898, 0.9675], ["O", 0.6463, 0.6829, 0.7455], ["O", 0.8428, 0.2596, 0.8789], ["Al", 0.601, 0.2984, 0.5708], ["O", 0.3706, 0.2408, 0.7661], ["O", 0.245, 0.8683, 0.8156], ["Hf", 0.1579, 0.6948, 0.8773], ["Hf", 0.3008, 0.0683, 0.4599], ["O", 0.1686, 0.9428, 0.4722]]}, "structure_after_r2scan": {"lattice_angstrom": [[11.753, -0.069, -0.06], [-0.069, 11.602, 0.01], [-0.06, 0.01, 11.539]], "sites_fractional": [["Al", 0.44, 0.937, 0.2365], ["O", 0.5614, 0.1755, 0.6535], ["O", 0.7965, 0.3278, 0.3095], ["O", 0.8695, 0.4377, 0.0198], ["O", 0.0288, 0.8275, 0.885], ["O", 0.365, 0.2069, 0.3824], ["Hf", 0.5307, 0.5191, 0.4592], ["Al", 0.6546, 0.375, 0.2713], ["O", 0.9841, 0.5636, 0.2559], ["Hf", 0.2574, 0.8197, 0.3657], ["O", 0.2871, 0.7161, 0.0012], ["O", 0.791, 0.0842, 0.3169], ["Hf", 0.2139, 0.8766, 0.6421], ["Hf", 0.7133, 0.1258, 0.1714], ["O", 0.2541, 0.4876, 0.1947], ["O", 0.2944, 0.388, 0.9678], ["O", 0.7522, 0.2969, 0.5943], ["Hf", 0.526, 0.1833, 0.8238], ["O", 0.6782, 0.0444, 0.7844], ["O", 0.1511, 0.1395, 0.7968], ["Hf", 0.5772, 0.5233, 0.7792], ["Al", 0.9354, 0.2998, 0.0293], ["O", 0.5518, 0.0352, 0.2404], ["O", 0.5559, 0.3512, 0.8516], ["Al", 0.2512, 0.1776, 0.6903], ["Hf", 0.6336, 0.845, 0.7995], ["O", 0.185, 0.1757, 0.5378], ["O", 0.6727, 0.4076, 0.1178], ["O", 0.1215, 0.3867, 0.3666], ["O", 0.0251, 0.3353, 0.1559], ["O", 0.3039, 0.977, 0.2981], ["O", 0.9532, 0.0769, 0.8748], ["O", 0.8059, 0.8516, 0.2559], ["O", 0.9847, 0.4073, 0.7013], ["Hf", 0.0965, 0.9887, 0.8647], ["Hf", 0.506, 0.8442, 0.4895], ["O", 0.4709, 0.021, 0.4659], ["O", 0.6831, 0.8948, 0.4692], ["O", 0.5996, 0.5181, 0.2948], ["Hf", 0.9333, 0.5985, 0.0509], ["Hf", 0.5222, 0.1649, 0.3586], ["O", 0.0675, 0.9598, 0.6748], ["Hf", 0.7091, 0.3696, 0.9473], ["O", 0.5384, 0.4288, 0.6174], ["O", 0.9608, 0.7618, 0.1286], ["O", 0.4185, 0.8807, 0.0994], ["Hf", 0.8242, 0.4492, 0.6356], ["Al", 0.3064, 0.6227, 0.1275], ["O", 0.1127, 0.7173, 0.3917], ["O", 0.1334, 0.7272, 0.693], ["Al", 0.8029, 0.9428, 0.3786], ["Hf", 0.9509, 0.7451, 0.3104], ["Hf", 0.0653, 0.5669, 0.682], ["Hf", 0.6693, 0.0352, 0.6021], ["O", 0.446, 0.8177, 0.33], ["Hf", 0.8308, 0.2168, 0.4535], ["O", 0.2009, 0.9973, 0.998], ["O", 0.7369, 0.9902, 0.0704], ["Hf", 0.8897, 0.7535, 0.8095], ["Hf", 0.7459, 0.7074, 0.5589], ["Hf", 0.7877, 0.0793, 0.9226], ["O", 0.6258, 0.5373, 0.9501], ["Hf", 0.0082, 0.245, 0.7925], ["O", 0.9819, 0.1966, 0.6259], ["O", 0.9937, 0.181, 0.4117], ["O", 0.3049, 0.0345, 0.6415], ["O", 0.557, 0.9038, 0.6549], ["O", 0.924, 0.3844, 0.4811], ["O", 0.5727, 0.3426, 0.4191], ["O", 0.266, 0.6913, 0.2538], ["O", 0.4361, 0.0641, 0.9032], ["O", 0.8225, 0.6873, 0.9514], ["O", 0.7838, 0.8834, 0.8988], ["O", 0.4908, 0.8187, 0.8946], ["O", 0.9973, 0.6185, 0.8563], ["O", 0.1849, 0.3282, 0.6911], ["Hf", 0.3097, 0.4101, 0.8022], ["O", 0.4138, 0.5404, 0.7854], ["O", 0.1346, 0.5114, 0.5371], ["Hf", 0.9622, 0.4033, 0.3008], ["Hf", 0.7869, 0.8139, 0.085], ["O", 0.19, 0.541, 0.8014], ["O", 0.8911, 0.6284, 0.6591], ["O", 0.8466, 0.1877, 0.0828], ["O", 0.7879, 0.6311, 0.1554], ["O", 0.596, 0.2419, 0.2227], ["O", 0.6254, 0.7581, 0.078], ["O", 0.7877, 0.8342, 0.6812], ["O", 0.0634, 0.3142, 0.9457], ["O", 0.9493, 0.9122, 0.4126], ["O", 0.4553, 0.6246, 0.1078], ["O", 0.8431, 0.6968, 0.4267], ["O", 0.1126, 0.5704, 0.032], ["O", 0.5705, 0.6866, 0.5059], ["Hf", 0.3467, 0.9346, 0.9483], ["Hf", 0.0159, 0.0392, 0.5209], ["O", 0.3332, 0.8089, 0.5261], ["O", 0.363, 0.5368, 0.4293], ["O", 0.8344, 0.0529, 0.5427], ["O", 0.7436, 0.4498, 0.7829], ["Hf", 0.085, 0.3252, 0.5365], ["O", 0.7148, 0.5344, 0.5372], ["Hf", 0.6288, 0.5771, 0.1229], ["Hf", 0.2067, 0.5471, 0.3664], ["Hf", 0.163, 0.4111, 0.065], ["Al", 0.4818, 0.7572, 0.0355], ["O", 0.6556, 0.155, 0.4703], ["O", 0.6535, 0.1911, 0.9637], ["O", 0.6431, 0.6833, 0.742], ["O", 0.8501, 0.2616, 0.8779], ["Al", 0.6029, 0.2971, 0.569], ["O", 0.3711, 0.2464, 0.7599], ["O", 0.2453, 0.869, 0.8172], ["Hf", 0.1587, 0.6958, 0.8841], ["Hf", 0.3018, 0.0712, 0.46], ["O", 0.1666, 0.9463, 0.4706]]}, "run_times": ["r²SCAN and HSE06 on the channel in our DFT code, 2 runs (3 to 12 atoms): 17 to 235 s each on 16 vCPUs (AMD EPYC, Intel Xeon).", "melt, quench and vibrations of the glass with PET-MAD, 6 runs (116 atoms): 1,861 to 2,797 s each on 4 vCPUs (AMD EPYC).", "r²SCAN relaxation of the glass in our DFT code, 6 runs (116 atoms): 190 to 754 s each on 16 vCPUs (AMD EPYC, Intel Xeon).", "levels of the glass in our DFT code, once with HSE06 and twice with dielectric-dependent PBE0, 6 runs (116 atoms): 586 to 992 s each on 16 vCPUs (AMD EPYC, Intel Xeon).", "melt and quench of the film with PET-MAD, 16 runs (157 atoms): 2,080 to 4,168 s each on 4 vCPUs (AMD EPYC).", "relaxation of the sheet on the film with PET-MAD and D3, 16 runs (193 atoms): 593 to 836 s each on 4 vCPUs (AMD EPYC).", "r²SCAN+rVV10 relaxation of the stack in our DFT code, 16 runs (193 atoms): 154 to 281 s each on 16 vCPUs (AMD EPYC, Intel Xeon)."]}